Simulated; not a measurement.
{"formula": "Ge4Se3S", "space_group": "P-1", "property": "point defect", "of": {"defect": "S vacancy"}, "method": {"name": "HSE06 supercell at one k-point, with the atoms relaxed from where r²SCAN+rVV10 left them after a search in PBEsol, and corrected for its size, with r²SCAN+rVV10's changes of energy in a larger supercell of 144 atoms", "program": "VASP 6.6.1, with our DFT code for the band gap and the permittivities, and pydefect 0.10.1 for the correction", "known_error": "Seven anion vacancies' levels were 0.5 eV from measured ones on average; those tests had no larger supercell and no relaxation in the hybrid."}, "notes": ["Charges from +2 to −2 were calculated, in a supercell of 64 atoms whose images lie 11.8 Å apart. There, at one mean-value k-point, away from Γ, VASP relaxed 15 defect structures with PBEsol, and then, with r²SCAN+rVV10, the best at each charge that the defect held. A relaxation stops, often at its first step in the second functional, once it is predicted to gain under 4 meV more in the first or 8 meV in the second, and that gain is counted. One that runs out of steps may have up to 50 meV left. The size correction (after Kumagai and Oba) uses a static permittivity of 17 to 22 by axis.", "Only the nearest neighbours are listed, so longer bonds may be left out.", "The remaining notes are on the crystal's structure and ground state.", "The gap in r²SCAN+rVV10 is typically 20 to 30% too narrow, by our tests."], "caution": "Some of these results are doubtful; see the notes after them.", "values": {"host_band_gap_eV": 1.46, "stable_charges": [2, 0, -1, -2], "transition_levels": [{"charges": "+2/0", "above_valence_band_eV": 0.51, "below_conduction_band_eV": 0.95}, {"charges": "0/-1", "above_valence_band_eV": 0.92, "below_conduction_band_eV": 0.55}, {"charges": "-1/-2", "above_valence_band_eV": 0.97, "below_conduction_band_eV": 0.5}]}, "structure": {"cell": {"a": 5.877, "b": 5.877, "c": 11.481, "alpha": 101.78, "beta": 102.24, "gamma": 100.62}, "sites": [["Ge", "2i", 0.1279, 0.2457, 0.1247], ["Ge", "2i", 0.2415, 0.6162, 0.6207], ["Ge", "2i", 0.244, 0.8698, 0.3799], ["Ge", "2i", 0.3624, 0.255, 0.8678], ["Se", "2i", 0.2074, 0.6968, 0.1511], ["Se", "2i", 0.2975, 0.8065, 0.8499], ["Se", "2i", 0.3034, 0.2988, 0.3547], ["S", "2i", 0.1889, 0.2113, 0.6501]], "relaxed_in": "r²SCAN+rVV10", "starting_structure": "an ordered model of a disordered alloy, made by putting other elements into a structure from the Materials Project or the Crystallography Open Database and relaxing it with the learned potential PET-OMat"}, "ground_state": {"method": "r²SCAN+rVV10", "program": "our DFT code", "energy_above_hull_meV_per_atom": 31, "magnetic_order": "none"}, "notes_on_the_results": {"notes": ["VASP then relaxed the perfect cell and five of the defect's structures in HSE06, on the same lattice but without dispersion forces. The perfect cell's atoms moved by up to 0.01 Å, which gained 0.02 eV, and the defect's structures were given the same moves beforehand. The valence-band top is the perfect cell's highest level, moved by r²SCAN's step from its k-point to the true top. The gap of 1.46 eV is HSE06's by our DFT code on r²SCAN's structure, plus the 0.01 eV by which relaxing widened it at the cell's k-point.", "With r²SCAN+rVV10, VASP also relaxed the states that are stable or nearly so in a larger supercell, of 144 atoms whose images lie 15.6 Å apart, and corrected them likewise. That changed their energies by −0.01 eV at +2, +0.01 eV at +1, +0.05 eV at 0, −0.03 eV at −1 and −0.09 eV at −2. HSE06 wasn't run in that cell, and its energies at those charges are given the same changes.", "As the Fermi level rises through the gap, the defect's charge goes from +2 to 0, then −1, then −2. (+2/0) lies 0.51 eV above the valence-band top and 0.95 eV below the conduction-band bottom. It takes more than one electron at once (negative U), and there the charge +1 lies 0.19 eV higher. (0/−1) lies 0.92 eV above the valence-band top and 0.55 eV below the conduction-band bottom. (−1/−2) lies 0.97 eV above the valence-band top and 0.50 eV below the conduction-band bottom.", "Counting from the valence-band top, the study from r²SCAN+rVV10's energies, in HSE06's gap of 1.45 eV on r²SCAN's structure, has (+2/0) at 0.36 eV; (0/−1) at 0.81 eV; (−1/−2) at 0.91 eV.", "At a charge of +2, its 3 nearest Ge (at first 2.43 Å away) move by 0.7 to 0.9 Å outwards. At a charge of 0, one Ge atom nearby moves 1.7 Å towards the site, and then has 2 Se at 2.49 to 2.61 Å and 2 Ge at 2.62 to 2.78 Å. At a charge of −1, with one unpaired electron and 39% of the atoms' spin on one Ge, one Ge atom nearby moves 1.8 Å towards the site, and then has 1 Se at 2.56 Å and 2 Ge at 2.57 to 2.68 Å. At a charge of −2, one Ge atom nearby moves 1.8 Å towards the site, and then has 2 Ge at 2.58 to 2.62 Å and 1 Se at 2.65 Å.", "The defect's own relaxation in HSE06 gained 0.02 eV at +2, 0.02 eV at +1, 0.02 eV at 0, 0.03 eV at −1 and 0.02 eV at −2.", "The following capture's numbers are only for information, and aren't settled, since one of its two states isn't counted as stable. At a charge of +2 the defect can capture an electron from the conduction-band bottom, which frees 0.76 eV. The atoms then rearrange, by 21.5 amu^½ Å in mass-weighted distance, and give 0.40 eV to phonons, so the emission peaks at 0.36 eV. Of that relaxation, 0.02 eV is the correction for the cell's size, mostly for the ions' polarisation beyond it. The motion and its forces are only those within the cell. An atom moves by 1.5 Å or more, so that distance is too long if a like site lies nearer. By the forces that set off that motion, the phonons' mean energy is 8 meV, and so the Huang–Rhys factor is 49. That makes the band 0.14 eV wide at half its height in the cold, and 0.34 eV at 300 K. The two states' parabolas cross 0.08 eV up, which is the classical barrier to capture without light. Any error in HSE06's gap passes into these energies. This capture is at the level (+2/+1), 0.70 eV above the valence-band top and 0.76 eV below the conduction-band bottom. That isn't among the levels above, since the state at a charge of +1 misses being stable by 0.19 eV where it comes nearest. In that state, with one unpaired electron and 49% of the atoms' spin on two Ge, one Ge atom nearby moves 1.6 Å towards the site, and then has 2 Se at 2.45 to 2.56 Å and 2 Ge at 2.74 to 2.98 Å.", "The charge −1 is stable by only 0.02 eV, which is within this method's error, so it may not be stable at all."]}, "run_times": {"this_property": ["Our DFT code, r²SCAN single point (16 atoms, 32 k-points): 13 s on 4 vCPUs (AMD EPYC).", "Our DFT code, r²SCAN single point (16 atoms, 140 k-points): 18 s on 16 vCPUs (AMD EPYC).", "Our DFT code, r²SCAN single point with band energies, 3 runs (16 atoms): from 8 s (60 k-points, bands at 4 k-points) to 20 s (32 k-points, bands at 133 k-points) on 16 vCPUs (AMD EPYC), summing to 41 s.", "Our DFT code, r²SCAN single point with band energies (16 atoms, 32 k-points, bands at 15 k-points): 17 s on 4 vCPUs (AMD EPYC).", "Our DFT code, HSE06 single point with band energies (16 atoms, 60 k-points, bands at 9 k-points): 6.8 min on 32 vCPUs (AMD EPYC).", "Our DFT code, r²SCAN DFPT Γ-point phonons, permittivity and Born charges with their ground state (16 atoms, 84 k-points, 216-point k-mesh for the density and further k-points of its own for the field's response): 7.6 min on 16 vCPUs (AMD EPYC).", "pydefect, finite-size charge corrections, 25 runs: 2 to 3 s each on 4 vCPUs, summing to 57 s.", "Its runs, timed or not, include those on the perfect crystal, and the semilocal search for the defect's structures."]}}